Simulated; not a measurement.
{"formula": "SrEuO(BO3)", "space_group": "Pnma", "property": "orbital make-up of the electronic states", "method": {"name": "r²SCAN, with Löwdin's projections of the states", "program": "our DFT code", "known_error": "In our tests on 61 crystals, our DFT code and VASP agreed within 0.05 eV on a centre and 1 point on a share nine times in ten, but another choice of orbitals often changes a share by 10 to 60% of itself, and typically moves a centre by 0.1 eV, or by 0.3 for an early metal's d and 0.7 for a metal's p."}, "notes": ["Our DFT code projects the states on free atoms' orbitals, made orthogonal by Löwdin's method, and our own script averages over energy, so counts and shares are approximate.", "A shell's centre is the mean energy of the middle 80% of its filled states, over all its element's atoms, and its marks are the means around their 10% and 90% points. Its count includes its share of the bonds, so a formally empty shell has one too.", "What a shell has below the lowest energy that is counted, as in the 2s bands of N, O and F, is left out, so its count can be short.", "Energies are from the valence-band top, and states are counted down to −12 eV. A shell may have gaps between its marks, so its centre is a mean and needn't be a level. Weight in a distant band can pull a mark far out, and the centre too.", "The shares of the highest filled and the lowest empty state are means over any states that are degenerate with them. Those within 0.3 eV can differ, since a flatter band nearby can outweigh that state.", "The rest of the states lies in shells that aren't named, such as most elements' outer s, or in no orbital, as between the atoms. Most metals' empty p shells aren't projected on, so their neighbours' counts and shares take in part of that weight.", "The empty d shell of Sr is projected on for the shares, and not for the counts.", "The d shells of Sr and Eu are wide enough to take in part of the neighbours' states, so their weight in the filled states can be too high.", "These states are calculated without spin–orbit coupling, which would split Eu 4f.", "The remaining notes are on the crystal's structure and ground state.", "r²SCAN puts Eu's filled 4f levels too high, which narrows the gap of a compound of divalent Eu or closes it, and its volume can be 5% too small. It also binds trivalent Eu too weakly, by about 0.6 eV for each Eu atom beyond its usual error, in our test against measurement.", "Beside the open 4f shell of trivalent Ce, Eu or Yb, the gap in r²SCAN usually opens at the 4f levels, and was 4 to 8 times too narrow in our tests on five oxides.", "r²SCAN can choose the wrong magnetic order, or give one to a crystal that really has none."], "caution": "The crystal's structure or ground state is in some doubt; see the notes after the results.", "structure": {"cell": {"a": 10.982, "b": 3.727, "c": 9.74}, "sites": [["Sr", "4c", 0.0812, 0.25, 0.1618], ["Eu", "4c", 0.1154, 0.25, 0.5803], ["B", "4c", 0.2028, 0.25, 0.8663], ["O", "4c", 0.0764, 0.25, 0.8563], ["O", "4c", 0.2565, 0.25, 0.9945], ["O", "4c", 0.273, 0.25, 0.748], ["O", "4c", 0.5001, 0.25, 0.1112]], "relaxed_in": "r²SCAN", "starting_structure": "a guess, made by putting other elements into another crystal's structure, and relaxing or resizing it with learned potentials"}, "values": {"filled_shells": {"Eu 5d": {"electrons_per_atom": 1.1, "centre_eV": -2.97, "lower_mark_eV": -5.4, "upper_mark_eV": -1.6}, "Eu 4f": {"electrons_per_atom": 6.2, "centre_eV": -0.95, "lower_mark_eV": -1.9, "upper_mark_eV": -0.3}, "B 2p": {"electrons_per_atom": 1.0, "centre_eV": -4.88, "lower_mark_eV": -5.3, "upper_mark_eV": -4.1}, "O 2p": {"electrons_per_atom": 5.0, "centre_eV": -2.89, "lower_mark_eV": -5.6, "upper_mark_eV": -1.3}}, "shares_within_0.3_eV_of_the_valence_band_top_percent": {"Eu 4f": 70, "O 2p": 26, "Eu 5d": 2, "the rest": 2}, "shares_within_0.3_eV_of_the_conduction_band_bottom_percent": {"Eu 4f": 82, "O 2p": 15, "Eu 5d": 1, "the rest": 2}, "shares_of_the_highest_filled_state_percent": {"Eu 4f": 59, "O 2p": 37, "Eu 5d": 1, "the rest": 2}, "shares_of_the_lowest_empty_state_percent": {"Eu 4f": 88, "O 2p": 10, "the rest": 2}, "other_spins_edge_below_the_valence_band_top_eV": 0.92, "other_spins_edge_above_the_conduction_band_bottom_eV": 3.27, "top_and_bottom_have_opposite_spins": false}, "ground_state": {"method": "r²SCAN", "program": "our DFT code", "energy_above_hull_meV_per_atom": 0, "magnetic_order": "ferromagnetic", "kind_of_order_is_decided_in_this_method": false}, "notes_on_the_results": {"notes": ["The remaining notes are on the crystal's structure and ground state.", "Its Eu has a moment of about 6 μB, which marks it as trivalent, or nearly so. The real trivalent ion has no moment in its ground state, since its orbital moment, which is left out here, cancels its spin. r²SCAN also puts its one empty majority-spin 4f level at or just above the Fermi level, which closes any real gap or makes it far too narrow.", "The magnetic order is undecided, since the lowest states are too close to rank with confidence."]}, "run_times": {"this_property": ["Our DFT code, r²SCAN single point with density of states, 2 runs (28 atoms, 72 k-points, 450-point k-mesh for the density of states, spin-polarised): 2.5 to 4.4 min each on 16 vCPUs (Intel Xeon).", "Of these, the runs added for the analysis of the shells (methods run: r²SCAN) used 70 vCPU-minutes.", "Of these, the runs added for the analysis of the band edges (methods run: r²SCAN) used 40 vCPU-minutes.", "A calculation may also rest on runs that weren't added for it."]}}